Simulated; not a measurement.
{"formula": "Na2MnNp2S6", "space_group": "C2/m", "property": "orbital make-up of the electronic states", "method": {"name": "r²SCAN, with Löwdin's projections of the states", "program": "our DFT code", "known_error": "In our tests on 61 crystals, our DFT code and VASP agreed within 0.05 eV on a centre and 1 point on a share nine times in ten, but another choice of orbitals often changes a share by 10 to 60% of itself, and typically moves a centre by 0.1 eV, or by 0.3 for an early metal's d and 0.7 for a metal's p."}, "notes": ["Our DFT code projects the states on free atoms' orbitals, made orthogonal by Löwdin's method, and our own script averages over energy, so counts and shares are approximate.", "A shell's centre is the mean energy of the middle 80% of its filled states, over all its element's atoms, and its marks are the means around their 10% and 90% points. Its count includes its share of the bonds, so a formally empty shell has one too.", "Energies are from the valence-band top, and states are counted down to −12 eV, or −17 for Np 6d and S 3p. A shell may have gaps between its marks, so its centre is a mean and needn't be a level. Weight in a distant band can pull a mark far out, and the centre too.", "In reality the 5f states of Np are much changed by spin–orbit coupling and by correlation, which are left out, so their figures are only a rough guide.", "The shares of the highest filled and the lowest empty state are means over any states that are degenerate with them. Those within 0.3 eV can differ, since a flatter band nearby can outweigh that state.", "The rest of the states lies in shells that aren't named, such as most elements' outer s, or in no orbital, as between the atoms. Most metals' empty p shells aren't projected on, so their neighbours' counts and shares take in part of that weight.", "The d shell of Np is wide enough to take in part of the neighbours' states, so its weight in the filled states can be too high.", "The remaining notes are on the crystal's structure and ground state.", "A partly filled 5f shell has several states in r²SCAN, and a calculation can end in one that is up to 0.1 eV per atom above the lowest, with another gap and another ranking of the magnetic orders.", "The ground state's moments on neptunium are the spins alone, without the orbital moments that spin–orbit coupling brings. The real moments on neptunium, and their order, may be quite different, or they may vanish.", "r²SCAN puts the filled 5f levels of neptunium too high and the empty ones too low, so the real gap may be much wider than r²SCAN's.", "r²SCAN can choose the wrong magnetic order, or give one to a crystal that really has none."], "structure": {"cell": {"a": 6.758, "b": 11.804, "c": 7.004, "beta": 108.09}, "sites": [["Na", "4g", 0, 0.1639, 0], ["Mn", "2c", 0, 0, 0.5], ["Np", "4h", 0, 0.335, 0.5], ["S", "4i", 0.2467, 0, 0.2857], ["S", "8j", 0.2361, 0.169, 0.7203]], "relaxed_in": "r²SCAN", "starting_structure": "a calculated one from the Alexandria database"}, "values": {"filled_shells": {"Mn 3d": {"electrons_per_atom": 5.3, "centre_eV": -2.67, "lower_mark_eV": -3.7, "upper_mark_eV": -0.8}, "Np 6d": {"electrons_per_atom": 2.3, "centre_eV": null, "lower_mark_eV": null, "upper_mark_eV": -1.8}, "Np 5f": {"electrons_per_atom": 3.9, "centre_eV": -0.97, "lower_mark_eV": -2.2, "upper_mark_eV": -0.4}, "S 3p": {"electrons_per_atom": 4.7, "centre_eV": -2.36, "lower_mark_eV": -3.7, "upper_mark_eV": -1.1}}, "shares_within_0.3_eV_of_the_valence_band_top_percent": {"S 3p": 52, "Mn 3d": 25, "Np 5f": 17, "Np 6d": 4, "the rest": 3}, "shares_within_0.3_eV_of_the_conduction_band_bottom_percent": {"Np 5f": 85, "S 3p": 6, "Np 6d": 4, "Mn 3d": 2, "the rest": 3}, "shares_of_the_highest_filled_state_percent": {"S 3p": 55, "Mn 3d": 24, "Np 5f": 14, "Np 6d": 5, "the rest": 2}, "shares_of_the_lowest_empty_state_percent": {"Np 5f": 88, "S 3p": 4, "Np 6d": 4, "Mn 3d": 2, "the rest": 3}}, "ground_state": {"method": "r²SCAN", "program": "our DFT code", "energy_above_hull_meV_per_atom": 41, "magnetic_order": "antiferromagnetic"}, "notes_on_the_results": {"notes": ["Part of Np 6d lies far down, among the s bands, which pull its lower mark down to −12.2 eV, and can pull its centre too, which comes out at −4.48 eV, so neither is given as a value."]}, "run_times": {"this_property": ["Our DFT code, r²SCAN single point with density of states (22 atoms, 75 k-points, 405-point k-mesh for the density of states, spin-polarised): 20 min on 16 vCPUs (Intel Xeon)."]}}